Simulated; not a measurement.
{"formula": "K2AgFeCl6", "space_group": "P2_1/c", "property": "magnetocrystalline anisotropy and orbital moments", "method": {"name": "r²SCAN with spin–orbit coupling, in the projected form, by second variation, without the spins' canting", "program": "dft", "known_error": "On insulators with first-row d³ or high-spin d⁵ ions in our tests, it missed the measured anisotropy by up to 0.35 meV per magnetic atom. On eight of those in the DFT code, second variation missed by up to 0.13 meV, which was half of that crystal's measured value, and gave the wrong sign for one with a tiny anisotropy. r²SCAN has no unique form for spins that can tilt. On 60 random magnets with small cells, in the DFT code but with older PAW data and coarser k-meshes, the spin–orbit part in its multicollinear form, which we trust less, differed from the projected form's by a median of 21%, and had the other sign for 6."}, "notes": ["These values belong to the calculated collinear order, which may well not be the real one, and another order would have others.", "The anisotropy is for 0 K, and includes the dipolar energy. We haven't tested the orbital moments against measurements.", "An element's sites are numbered as they come in the structure.", "The remaining notes are on the crystal's structure and ground state.", "In our tests on five chlorides and bromides, the gap in r²SCAN with a U was up to 1.5 eV too narrow.", "r²SCAN+U+rVV10 can choose the wrong magnetic order, or give one to a crystal that really has none."], "caution": "Some of these results are doubtful; see the notes after them.", "structure": {"cell": {"a": 6.904, "b": 7.127, "c": 12.073, "beta": 124.57}, "sites": [["K", "4e", 0.2312, 0.0635, 0.7506], ["Ag", "2a", 0, 0, 0], ["Fe", "2d", 0.5, 0, 0.5], ["Cl", "4e", 0.1786, 0.188, 0.4629], ["Cl", "4e", 0.28, 0.7179, 0.466], ["Cl", "4e", 0.3364, 0.0058, 0.2639]], "relaxed_in": "r²SCAN+U+rVV10 (U = 2.5 eV on Fe)", "starting_structure": "a calculated one from the Alexandria database"}, "values": {"anisotropy_constant_MJ_per_m3": 0.0052, "anisotropy_energy_meV_per_magnetic_atom": 0.0079, "easy_axis": "[1 0 0.07]", "hard_axis": "[0.83 0 1]", "direction_is_clear_of_the_known_error": false, "orbital_moments_μB": {"spins along [1 0 0.07]": {"Fe": 0.027, "Cl1": 0.001, "Cl2": 0.002, "Cl3": 0.003}, "spins along b": {"Fe": 0.028, "Cl1": 0.002, "Cl2": 0.001, "Cl3": 0.003}}}, "ground_state": {"method": "r²SCAN+U+rVV10", "program": "dft", "energy_above_hull_meV_per_atom": 0, "magnetic_order": "antiferromagnetic"}, "notes_on_the_results": {"notes": ["In the calculated order, spins are parallel out to 6.90 Å, and opposed in all of the Fe–Fe pairs at 7.01 Å and in all at 7.04 Å. The real crystal's pattern can be another.", "Spin–orbit coupling is added to the collinear state by second variation. In r²SCAN the spin moments within atomic spheres are Fe ±3.95, Cl1 ±0.10, Cl2 ±0.10, Cl3 ±0.09 μB. This calculation leaves out the U, so its moments and gap differ from the ground state's. Without spin–orbit coupling, and on a rough k-mesh, the gap is about 0.8 eV.", "The easiest direction comes out as [1 0 0.07]. Spins along b cost 0.0079 meV per magnetic atom more, and along [0.83 0 1], the hardest, 0.0657. The barrier between the first two is K = 0.0052 MJ/m³, to within about 0.0002 from the k-points and their smearing. K is less than semilocal functionals usually miss by in an insulator, so which direction is easier isn't settled.", "In meV per magnetic atom, the energy along b less that along [1 0 0.07] is made of +0.0069 from spin–orbit coupling in second variation and +0.0010 from the dipolar fields between the atoms (without a sample's shape). Half the change in each element's spin–orbit energy is K +0.0004, Ag +0.0048, Fe +0.0011, Cl −0.0004. That splits what two elements cause together equally between them, and would add up to the first part if second order were exact.", "Orbital moments are means over a site's atoms, projected on orthogonalised (Löwdin) atomic orbitals, in second variation, and positive where parallel to the atom's spin.", "The dipolar part is summed over the spin density of the run without spin–orbit coupling. It leaves out each atom's field on itself, taking an atom to be all the points that lie nearest to it.", "In its projected form, r²SCAN sees the spin density only along the direction that is being tested, so a tilt of the spins away from that direction has no exchange field. Symmetry lets the spins cant when they lie along some of these directions. The projected form leaves out the energy of that canting, which can exceed the whole anisotropy, and reverse its sign. Second variation in the multicollinear form, which includes canting but can also give an ion a false anisotropy, above all one of spin ½, would make the whole energy along b less that along [1 0 0.07] +0.0121 meV per magnetic atom, in place of +0.0079.", "The finest k-mesh has 288 points, with a smearing of 0.05 eV. The directions are compared by their free energies at that smearing. The PAW data and the cutoff, of 561 eV, are the defaults of the DFT code."]}, "run_times": {"this_property": ["r²SCAN single point, 2 runs (20 atoms, spin-polarised): 28 s (24 k-points) and 36 s (36 k-points) on 8 vCPUs (Intel Xeon).", "NumPy and SciPy, dipolar sum over the spin density: 19 s on 8 vCPUs (Intel Xeon).", "r²SCAN single point with force-theorem magnetic anisotropy, continued from the converged state, 2 runs (20 atoms, 36 k-points, 288-point k-mesh for the non-self-consistent bands, spin-polarised): 5.3 to 6.2 min each on 8 vCPUs (Intel Xeon).", "Together these used 1.7 vCPU-hours."]}}